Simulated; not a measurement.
{"material": "amorphous SiO₂/largely crystalline HfO₂ with an oxide layer of Rb", "family": "dipole layers between amorphous silica and largely crystalline hafnia", "design": {"dopant": "Rb", "codopant": null, "share": 50}, "added_cations_1e14_per_cm2": {"Rb": 7.26}, "method": "Learned potentials made this structure. NEP89 quenched the two films, and PET-MAD relaxed them, and then, with every mass set to 25 u, melted the middle of the stack at 5000 K, held it at 3200 K for 4.5 ps, cooled it to 1400 K in 9 ps and then to 100 K, and relaxed it. r²SCAN at 500 eV (PAW, Γ point, dipole correction) then relaxed it for up to 12 steps, towards 0.12 eV/Å. Atoms tagged 0 stayed where the potentials put them, and those tagged 2 moved as one body. The undoped stacks' and crystalline oxides' values were calculated beforehand in the DFT code, with the same PAW files. A threshold shift is the vacuum step of a blank, which is the same stack with a layer of HfO₂, less this stack's.", "check_against_measurements": "This method missed its check: for six elements, differences between mean shifts were 0.32 V off, where 0.25 was allowed and predicting no change gives 0.44. That supports a large change's direction, and not its size. The other quantities are unchecked. No measured shift was compared for Rb.", "limits": "There is no silicon channel, gate metal or fixed charge, and the layer was put at the interface by hand. The potentials have no explicit long-range electrostatics. PET-MAD's energies favour large dipoles more than r²SCAN's do, so it probably exaggerates differences between layers. The slab's free faces can set its gap. The melt's height is fixed by an assumed volume for each oxide, which the added thickness mostly repeats.", "note": "This is one small glass. Its step scatters from glass to glass by 0.6 to 1.2 V, depending on the layer, so only the mean of many is a prediction. A state's shares are as the DFT code divides it among the atoms, and another division would give other shares.", "zero_of_the_shifts": "The blank only adds HfO₂ to HfO₂, which should shift nothing, yet its vacuum step lies 0.26 ± 0.05 V from that of the stack with no layer, for an unknown cause. So the zero of these shifts is unsure by about that much, and those from the blank were mostly more negative than the measured ones.", "threshold_shift_of_all_cells_V": {"mean": -2.166, "standard_error": 0.126, "cells": 112, "mean_from_the_stack_with_no_layer": -1.906}, "r2SCAN": {"vacuum_step_hafnia_less_silica_eV": 1.404, "slab_gap_eV": 2.639, "highest_filled_state_shares": {"O": 0.94, "Si": 0.0, "Hf": 0.06, "Rb": 0.0}, "lowest_empty_state_shares": {"O": 0.7, "Si": 0.24, "Hf": 0.0, "Rb": 0.06}, "threshold_shift_V": -3.094, "largest_force_left_eV_per_angstrom": 0.105, "dopants": {"Rb": {"effective_coordination_number": 4.64, "oxygen_bond_angstrom": 2.836, "share_of_its_oxygens_on_Si": 0.38, "share_of_its_oxygens_on_Hf": 0.62}}, "Si_O_Si_bridges": 47, "oxygens_on_one_Si": 2, "O_O_bonds": 0}, "structure_from_the_learned_potentials": {"cell_angstrom": [10.5, 10.5, 29.0], "elements": "O O O O O O O O O Si O O Si Si O Si Si Si O O O O O O O Si O O O O O Si O O O O O O O O O O Si Si Si O Si O O O Si O O O Si Si O O Si Si Si O Si O Si Si O O Si O Si Si O Hf O O O O O O O Hf Hf O O O Hf Hf O Hf O O O Hf Hf O Hf O O O Hf O O O O O O Hf O O O O Hf O O Hf O Hf Hf O O O O Hf O Hf O O O O O Hf O Hf Hf O Hf Hf O Hf O Hf O O O Rb Rb Rb O O O Rb Rb Rb Rb Rb", "tags": "100100010010101110101101110110001101111000110010000000101110111110110000222121121221112121122211111112121211212221111122122112111222221221222122111111111111", "positions_angstrom": [[2.394, 2.613, 10.01], [7.977, 2.748, 6.676], [0.426, 9.484, 7.258], [0.015, 6.237, 11.754], [2.584, 2.646, 5.548], [4.185, 0.449, 6.01], [9.515, 9.741, 5.072], [1.587, 5.695, 9.674], [2.039, 4.202, 7.575], [7.746, 1.691, 7.872], [0.017, 9.816, 12.051], [6.371, 1.012, 7.415], [2.518, 1.166, 9.254], [0.568, 9.525, 5.632], [4.177, 8.2, 13.312], [5.31, 5.036, 9.529], [1.506, 5.858, 11.258], [9.56, 9.828, 8.046], [6.305, 10.114, 10.089], [1.297, 8.131, 5.134], [8.677, 6.28, 9.794], [3.978, 0.546, 9.538], [8.597, 4.931, 5.434], [8.622, 8.081, 11.701], [7.497, 2.001, 9.468], [2.294, 2.859, 11.604], [0.085, 3.268, 6.046], [5.864, 4.106, 12.69], [5.767, 5.964, 10.838], [8.351, 9.051, 7.291], [9.152, 0.88, 7.876], [5.559, 10.349, 6.668], [3.725, 2.649, 12.352], [8.074, 5.448, 12.128], [2.138, 6.81, 7.31], [1.396, 0.262, 10.007], [9.574, 9.336, 9.585], [6.107, 1.708, 11.69], [1.802, 4.375, 11.952], [9.245, 4.48, 8.018], [2.243, 1.184, 7.701], [7.773, 6.522, 7.386], [8.979, 6.517, 11.338], [3.452, 8.364, 11.947], [9.147, 3.828, 6.51], [1.614, 5.299, 5.252], [5.173, 3.023, 11.714], [8.038, 7.598, 5.049], [1.598, 0.23, 5.299], [6.657, 4.666, 8.645], [1.607, 3.85, 6.056], [4.051, 5.562, 8.568], [10.165, 6.702, 6.414], [6.602, 9.758, 5.528], [7.042, 0.949, 10.609], [1.216, 6.734, 5.975], [1.349, 1.671, 12.234], [2.558, 9.753, 12.138], [4.871, 9.683, 9.463], [2.69, 1.112, 6.131], [6.438, 5.637, 12.363], [2.484, 7.024, 11.743], [9.221, 9.496, 11.141], [4.211, 8.582, 10.465], [1.335, 0.128, 11.622], [8.066, 5.465, 8.566], [4.894, 3.627, 10.242], [8.283, 0.287, 11.417], [8.619, 6.443, 6.013], [5.19, 9.317, 7.9], [2.451, 5.576, 8.323], [8.099, 9.102, 5.679], [5.587, 3.936, 22.134], [4.117, 7.437, 23.521], [2.821, 2.19, 23.896], [4.048, 6.025, 18.993], [5.264, 9.187, 23.947], [6.895, 5.662, 20.325], [2.034, 3.783, 18.09], [8.116, 3.938, 21.944], [9.679, 7.382, 18.16], [6.703, 5.687, 22.425], [1.452, 2.19, 22.421], [1.977, 2.221, 20.205], [0.568, 5.826, 16.219], [4.901, 3.664, 19.631], [1.454, 9.189, 22.419], [0.493, 5.811, 18.135], [0.015, 2.187, 23.948], [3.048, 0.286, 19.736], [9.836, 0.486, 18.527], [2.822, 9.192, 23.894], [2.82, 5.693, 23.895], [4.117, 0.437, 23.524], [8.656, 4.033, 19.924], [1.786, 7.612, 18.16], [2.992, 4.097, 19.772], [10.036, 4.023, 18.363], [7.413, 0.874, 17.923], [7.935, 0.748, 14.991], [5.984, 2.345, 18.493], [2.867, 7.439, 21.937], [1.62, 9.191, 20.286], [5.262, 5.686, 23.946], [10.46, 2.034, 16.519], [8.071, 5.69, 23.9], [6.935, 2.023, 20.297], [9.074, 0.618, 16.519], [0.337, 3.939, 22.135], [9.604, 2.239, 20.128], [0.338, 7.439, 22.134], [0.015, 9.188, 23.947], [9.368, 7.438, 23.527], [5.354, 3.849, 17.05], [7.424, 3.906, 18.378], [5.895, 5.32, 18.55], [1.76, 5.7, 20.233], [0.315, 9.142, 18.474], [4.116, 3.936, 23.525], [8.117, 0.438, 21.942], [1.789, 0.33, 18.205], [8.073, 2.19, 23.901], [8.118, 7.437, 21.942], [0.5, 2.246, 18.56], [9.446, 9.084, 19.966], [6.704, 2.189, 22.426], [4.115, 9.084, 19.626], [7.01, 9.235, 20.247], [6.936, 6.961, 18.066], [2.866, 0.439, 21.938], [5.589, 0.439, 22.134], [9.369, 0.437, 23.525], [0.338, 0.438, 22.13], [1.452, 5.69, 22.421], [2.946, 7.526, 19.805], [5.263, 2.187, 23.951], [6.705, 9.188, 22.424], [8.286, 0.389, 19.871], [5.591, 7.437, 22.133], [9.367, 3.938, 23.528], [8.072, 9.191, 23.899], [8.222, 7.407, 19.727], [2.864, 3.939, 21.94], [0.014, 5.689, 23.949], [6.314, 6.504, 13.65], [0.226, 3.824, 14.549], [1.59, 8.239, 15.091], [6.57, 9.425, 13.473], [9.491, 5.826, 20.073], [4.423, 1.121, 18.517], [10.106, 9.429, 16.48], [8.535, 7.171, 15.766], [7.291, 3.408, 15.179], [4.111, 5.768, 15.029], [5.66, 9.271, 17.552], [3.088, 1.994, 16.251]]}, "structure_after_r2SCAN": {"cell_angstrom": [10.5, 10.5, 29.0], "elements": "O O O O O O O O O Si O O Si Si O Si Si Si O O O O O O O Si O O O O O Si O O O O O O O O O O Si Si Si O Si O O O Si O O O Si Si O O Si Si Si O Si O Si Si O O Si O Si Si O Hf O O O O O O O Hf Hf O O O Hf Hf O Hf O O O Hf Hf O Hf O O O Hf O O O O O O Hf O O O O Hf O O Hf O Hf Hf O O O O Hf O Hf O O O O O Hf O Hf Hf O Hf Hf O Hf O Hf O O O Rb Rb Rb O O O Rb Rb Rb Rb Rb", "tags": "100100010010101110101101110110001101111000110010000000101110111110110000222121121221112121122211111112121211212221111122122112111222221221222122111111111111", "positions_angstrom": [[2.392, 2.654, 9.966], [7.977, 2.748, 6.676], [0.426, 9.484, 7.258], [-0.028, 6.197, 11.723], [2.584, 2.646, 5.548], [4.185, 0.449, 6.01], [9.515, 9.741, 5.072], [1.573, 5.733, 9.651], [2.039, 4.202, 7.575], [7.746, 1.691, 7.872], [0.044, 9.832, 12.018], [6.371, 1.012, 7.415], [2.52, 1.192, 9.256], [0.568, 9.525, 5.632], [4.168, 8.287, 13.259], [5.301, 5.023, 9.528], [1.49, 5.914, 11.242], [9.56, 9.828, 8.046], [6.321, 10.105, 10.053], [1.297, 8.131, 5.134], [8.655, 6.281, 9.794], [3.986, 0.574, 9.514], [8.597, 4.931, 5.434], [8.629, 8.105, 11.686], [7.496, 2.008, 9.454], [2.298, 2.904, 11.563], [0.085, 3.268, 6.046], [5.886, 4.073, 12.608], [5.708, 5.965, 10.817], [8.351, 9.051, 7.291], [9.152, 0.88, 7.876], [5.559, 10.349, 6.668], [3.717, 2.634, 12.302], [7.994, 5.532, 12.162], [2.138, 6.81, 7.31], [1.372, 0.308, 9.976], [9.589, 9.316, 9.569], [6.068, 1.662, 11.648], [1.863, 4.438, 11.893], [9.245, 4.48, 8.018], [2.243, 1.184, 7.701], [7.773, 6.522, 7.386], [8.938, 6.531, 11.348], [3.429, 8.435, 11.911], [9.147, 3.828, 6.51], [1.614, 5.299, 5.252], [5.17, 2.997, 11.671], [8.038, 7.598, 5.049], [1.598, 0.23, 5.299], [6.657, 4.666, 8.645], [1.607, 3.85, 6.056], [4.051, 5.562, 8.568], [10.165, 6.702, 6.414], [6.602, 9.758, 5.528], [7.045, 0.941, 10.597], [1.216, 6.734, 5.975], [1.312, 1.744, 12.179], [2.596, 9.866, 12.076], [4.868, 9.702, 9.46], [2.69, 1.112, 6.131], [6.336, 5.648, 12.367], [2.39, 7.144, 11.708], [9.239, 9.509, 11.131], [4.179, 8.599, 10.417], [1.33, 0.193, 11.601], [8.066, 5.465, 8.566], [4.898, 3.591, 10.187], [8.311, 0.305, 11.361], [8.619, 6.443, 6.013], [5.19, 9.317, 7.9], [2.451, 5.576, 8.323], [8.099, 9.102, 5.679], [5.64, 3.932, 21.644], [4.17, 7.432, 23.031], [2.875, 2.186, 23.406], [4.062, 6.027, 18.417], [5.317, 9.182, 23.456], [6.952, 5.67, 19.839], [2.111, 3.719, 17.585], [8.17, 3.934, 21.454], [9.694, 7.411, 17.696], [6.757, 5.682, 21.934], [1.506, 2.185, 21.931], [2.024, 2.204, 19.712], [0.611, 5.842, 15.818], [4.95, 3.688, 19.188], [1.507, 9.184, 21.929], [0.487, 5.836, 17.758], [0.068, 2.182, 23.458], [3.077, 0.267, 19.258], [9.848, 0.493, 18.034], [2.876, 9.187, 23.404], [2.874, 5.688, 23.405], [4.17, 0.432, 23.034], [8.699, 4.001, 19.435], [1.806, 7.624, 17.673], [3.035, 4.071, 19.279], [10.084, 4.001, 17.868], [7.419, 0.88, 17.426], [7.989, 0.962, 14.495], [5.992, 2.342, 18.022], [2.92, 7.434, 21.446], [1.656, 9.18, 19.789], [5.315, 5.682, 23.456], [10.553, 1.987, 16.042], [8.124, 5.685, 23.41], [6.996, 2.046, 19.803], [9.088, 0.653, 16.036], [0.39, 3.935, 21.644], [9.671, 2.232, 19.654], [0.391, 7.434, 21.643], [0.068, 9.184, 23.456], [9.421, 7.434, 23.036], [5.337, 3.798, 16.619], [7.461, 3.906, 17.88], [5.943, 5.32, 18.114], [1.794, 5.686, 19.705], [0.326, 9.165, 18.021], [4.169, 3.931, 23.034], [8.17, 0.434, 21.452], [1.819, 0.303, 17.713], [8.126, 2.186, 23.411], [8.172, 7.433, 21.452], [0.556, 2.229, 18.086], [9.493, 9.099, 19.515], [6.758, 2.184, 21.936], [4.14, 9.066, 19.108], [7.05, 9.232, 19.724], [6.969, 6.955, 17.589], [2.92, 0.434, 21.448], [5.642, 0.434, 21.644], [9.423, 0.432, 23.035], [0.391, 0.434, 21.64], [1.505, 5.685, 21.93], [2.977, 7.521, 19.311], [5.317, 2.183, 23.461], [6.758, 9.183, 21.934], [8.309, 0.389, 19.386], [5.644, 7.433, 21.643], [9.42, 3.933, 23.038], [8.126, 9.186, 23.409], [8.252, 7.423, 19.253], [2.918, 3.934, 21.45], [0.067, 5.684, 23.459], [6.113, 6.479, 13.65], [0.14, 3.841, 14.256], [1.58, 8.269, 14.805], [6.54, 9.443, 13.462], [9.542, 5.81, 19.548], [4.441, 1.117, 18.055], [10.034, 9.427, 15.982], [8.596, 7.124, 15.325], [7.425, 3.612, 14.999], [3.77, 5.747, 15.36], [5.681, 9.251, 17.072], [3.118, 1.898, 15.75]]}, "run_times": ["melt and quench of 2 cells with the learned potential PET-MAD, 64 runs (156 atoms): 2,021 to 5,232 s each on 4 vCPUs (AMD EPYC, Intel Xeon).", "r²SCAN relaxation, 121 runs (156 atoms): 140 to 1,164 s each on 16 vCPUs (AMD EPYC, Intel Xeon).", "HSE06 single point, 4 runs (156 atoms): 389 to 1,005 s each on 16 vCPUs (AMD EPYC, Intel Xeon)."]}